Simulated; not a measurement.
{"formula": "K2Sn2Si2O7", "space_group": "P-3m1", "property": "band gap", "method": {"name": "HSE06, without phonons or spin–orbit coupling, but for the values that name the coupling", "program": "dft", "known_error": "In our tests on 31 oxides and halides of Zn, Cd, Ga, In, Ge, Sn or Sb, HSE06's gap was nearly always narrower than the measured one, by 0.55 eV on average."}, "notes": ["The change that spin–orbit coupling makes to the gap is from HSE06 made self-consistent with it."], "structure": {"cell": {"a": 5.558, "c": 7.599}, "sites": [["K", "2d", "1/3", "2/3", 0.4073], ["Sn", "2d", "1/3", "2/3", 0.8801], ["Si", "2c", 0, 0, 0.216], ["O", "1a", 0, 0, 0], ["O", "6i", 0.1603, 0.8397, 0.7162]], "relaxed_in": "r²SCAN", "starting_structure": "a calculated one, made by putting other elements into a structure from the Materials Project or the Crystallography Open Database and relaxing it with the learned potential PET-OMat"}, "values": {"band_gap_eV": 3.26, "gap_type": "indirect", "valence_top_at": "Γ", "conduction_bottom_at": "K", "least_direct_gap_eV": 4.09, "least_direct_gap_at": "Γ", "band_gap_with_spin_orbit_eV": 3.25, "least_direct_gap_with_spin_orbit_eV": 3.98}, "ground_state": {"method": "r²SCAN", "program": "dft", "energy_above_hull_meV_per_atom": 0, "band_gap_eV": 2.84, "band_gap_with_spin_orbit_eV": 2.83, "magnetic_order": "none"}, "run_times": {"this_property": ["HSE06 single point with band energies (13 atoms, 48 k-points, bands at 4 k-points): 20 s on 16 vCPUs (AMD EPYC).", "HSE06 single point (13 atoms, 18 k-points): 6 s on 16 vCPUs (AMD EPYC).", "HSE06+SOC single point (13 atoms, 18 k-points): 30 s on 16 vCPUs (AMD EPYC).", "Together these used 15 vCPU-minutes."]}}